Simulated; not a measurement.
{"formula": "Cu2ScSb2O4Se2", "space_group": "I4/mmm", "property": "orbital make-up of the electronic states", "method": {"name": "r²SCAN+rVV10, with Löwdin's projections of the states", "program": "our DFT code", "known_error": "In our tests on 61 crystals, our DFT code and VASP agreed within 0.05 eV on a centre and 1 point on a share nine times in ten, but another choice of orbitals often changes a share by 10 to 60% of itself, and typically moves a centre by 0.1 eV, or by 0.3 for an early metal's d and 0.7 for a metal's p."}, "notes": ["Our DFT code projects the states on free atoms' orbitals, made orthogonal by Löwdin's method, and our own script averages over energy, so counts and shares are approximate.", "A shell's centre is the mean energy of the middle 80% of its filled states, over all its element's atoms, and its marks are the means around their 10% and 90% points. Its count includes its share of the bonds, so a formally empty shell has one too.", "What a shell has below the lowest energy that is counted, as in the 2s bands of N, O and F, is left out, so its count can be short.", "Energies are from the Fermi level, and states are counted down to −12 eV, or −17 for Sb 5s. A shell may have gaps between its marks, so its centre is a mean and needn't be a level. Weight in a distant band can pull a mark far out, and the centre too.", "Densities of states are of both spins, and are converged to about 5%, except beside narrow peaks and in dips. Those at the Fermi level are averaged over about 0.1 eV, so beside a steep edge they take in its tail.", "The rest of the states lies in shells that aren't named, such as most elements' outer s, or in no orbital, as between the atoms. Most metals' empty p shells aren't projected on, so their neighbours' counts and shares take in part of that weight.", "The d shell of Sc is wide enough to take in part of the neighbours' states, so its weight in the filled states and at the Fermi level can be too high.", "These states are calculated without spin–orbit coupling, which would split Sb 5p and Se 4p."], "structure": {"cell": {"a": 3.689, "c": 24.229}, "sites": [["Cu", "4d", 0, 0.5, 0.25], ["Sc", "2a", 0, 0, 0], ["Sb", "4e", 0, 0, 0.4026], ["O", "8g", 0, 0.5, 0.053], ["Se", "4e", 0, 0, 0.1849]], "relaxed_in": "r²SCAN+rVV10", "starting_structure": "a calculated one from the Alexandria database"}, "values": {"filled_shells": {"Cu 3d": {"electrons_per_atom": 9.7, "centre_eV": -2.71, "lower_mark_eV": -4.3, "upper_mark_eV": -1.1}, "Sc 3d": {"electrons_per_atom": 1.1, "centre_eV": -5.16, "lower_mark_eV": -7.5, "upper_mark_eV": -2.9}, "Sb 5s": {"electrons_per_atom": 1.6, "centre_eV": -7.89, "lower_mark_eV": -11.0, "upper_mark_eV": -2.1}, "Sb 5p": {"electrons_per_atom": 1.5, "centre_eV": -5.43, "lower_mark_eV": -7.4, "upper_mark_eV": -2.2}, "O 2p": {"electrons_per_atom": 5.0, "centre_eV": -5.07, "lower_mark_eV": -8.1, "upper_mark_eV": -3.0}, "Se 4p": {"electrons_per_atom": 4.8, "centre_eV": -3.52, "lower_mark_eV": -6.0, "upper_mark_eV": -0.7}}, "states_at_the_fermi_level_per_eV_per_atom": 0.17, "mean_states_per_eV_per_atom_in_ranges_from_the_fermi_level": {"−1.5 to 0 eV": 0.38, "−0.3 to 0 eV": 0.2, "0 to 0.3 eV": 0.28, "0 to 1.5 eV": 0.068}, "shares_at_the_fermi_level_percent": {"Se 4p": 55, "Cu 3d": 30, "Sb 5p": 4, "Sb 5s": 4, "O 2p": 3, "Sc 3d": 1, "the rest": 3}, "states_at_the_fermi_level_per_eV_per_atom_of_its_element": {"Cu 3d": 0.29, "Sc 3d": 0.016, "Sb 5s": 0.034, "Sb 5p": 0.036, "O 2p": 0.015, "Se 4p": 0.52}}, "ground_state": {"method": "r²SCAN+rVV10", "program": "our DFT code", "energy_above_hull_meV_per_atom": 14, "magnetic_order": "none"}, "notes_on_the_results": {"notes": ["Within 1.5 eV of the Fermi level the density of states, per eV and atom and averaged over about 0.1 eV, is highest (0.68) at −1.15 eV. It stays above half of that from −1.33 to −0.58 eV. Unaveraged, it is under 0.002, as in a gap or a very light band, from about +0.38 to +0.83 eV.", "The remaining notes are on the crystal's structure and ground state.", "The ground state's Fermi level lies about 0.4 eV below a gap of about 0.3 eV, with 1 hole between them for every 11 atoms."]}, "run_times": {"this_property": ["Our DFT code, r²SCAN+rVV10 single point with density of states (11 atoms, 10×10×10 k-mesh, 18×18×18 k-mesh for the density of states): 42 s on 16 vCPUs (AMD EPYC)."]}}